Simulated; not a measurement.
{"series": "recombinative desorption, as the reaction changes (crystal: InN; face: (11-20); cover of the other sites: none; site: two bonded surface atoms)", "what_changes": "the reaction", "about": "These values are gathered from the members' own records, and the series may have further members that aren't given here. A pair of members is compared in the methods that have both. The methods disagree on it if two put it in opposite orders, each by more than any stated margin, and it's otherwise too close to tell if one is within that margin. Signs are counted likewise. A percentage is null where the mean size is within the margin. Agreement between methods doesn't show that they're right.", "quantities": [{"quantity": "the barrier from the lowest earlier minimum on the surface to the saddle, in eV", "methods_and_checks": ["Plane-wave PAW DFT on slabs in the DFT code, with no zero-point terms. A learned potential proposed the structures, r²SCAN+rVV10 converged them, and any other method is a single point on those. This sort of step missed our check against measurements. Against 6 measured barriers to the desorption of H₂ from Si, Ge and diamond, and of HCl and HBr from Ge, with zero-point terms added and the lowest of our mechanisms for each, r²SCAN+rVV10 was off by 0.33 eV on average (15% of their mean size), and too high in 4. On the same structures the error was 0.34 eV (15%) in HSE06-D3(BJ), 0.43 eV (19%) in rev-vdW-DF2, 0.49 eV (21%) in RPBE. Of 8 differences over 0.3 eV between those cases, r²SCAN+rVV10 had the right sign in 8, and was off by 0.63 eV (39%) on average. Most of the references rest on desorption peaks with an assumed prefactor, and are uncertain by about 15%. The largest misses, on diamond, are each for one mechanism. RPBE has no dispersion term, so can put a state that dispersion binds, as it does a large adsorbed molecule, far too high. The methods' agreement is therefore also counted without it."], "members": [{"member": "CH₃* + H* → CH₄(g), at two bonded surface atoms (In–CH₃ and N–H)", "note": "Only a later part of the step has a saddle."}, {"member": "Cl* + H* → HCl(g), at two bonded surface atoms (In–Cl and N–H)", "note": "The path rises with no saddle."}, {"member": "C₂H₅* + H* → C₂H₆(g), at two bonded surface atoms (In–C₂H₅ and N–H)", "r²SCAN+rVV10": 1.75, "HSE06-D3(BJ)": 1.89, "rev-vdW-DF2": 1.69, "RPBE": 1.7}, {"member": "H* + H* → H₂(g), at two bonded surface atoms (In–H and N–H)", "r²SCAN+rVV10": 2.1, "HSE06-D3(BJ)": 2.18, "rev-vdW-DF2": 2.0, "RPBE": 2.0, "ωB97M-V": 2.37}], "agreement": {"margin": 0.03, "all methods but RPBE": {"on_each_member's_sign": {"agree": 2, "disagree": 0}, "on_each_pair's_order": {"agree": 1, "disagree": 0}}, "all methods": {"on_each_member's_sign": {"agree": 2, "disagree": 0}, "on_each_pair's_order": {"agree": 1, "disagree": 0}}, "HSE06-D3(BJ) against r²SCAN+rVV10": {"on_each_member's_sign": {"agree": 2, "disagree": 0}, "on_each_pair's_order": {"agree": 1, "disagree": 0}, "mean_difference": 0.11, "mean_absolute_difference_as_percent_of_the_mean_size": 5.7, "mean_absolute_difference_in_changes_between_members_as_percent_of_their_mean_size": 17.1}, "rev-vdW-DF2 against r²SCAN+rVV10": {"on_each_member's_sign": {"agree": 2, "disagree": 0}, "on_each_pair's_order": {"agree": 1, "disagree": 0}, "mean_difference": -0.08, "mean_absolute_difference_as_percent_of_the_mean_size": 4.2, "mean_absolute_difference_in_changes_between_members_as_percent_of_their_mean_size": 11.4}, "RPBE against r²SCAN+rVV10": {"on_each_member's_sign": {"agree": 2, "disagree": 0}, "on_each_pair's_order": {"agree": 1, "disagree": 0}, "mean_difference": -0.075, "mean_absolute_difference_as_percent_of_the_mean_size": 3.9, "mean_absolute_difference_in_changes_between_members_as_percent_of_their_mean_size": 14.3}}}, {"quantity": "the largest rise on the whole way from the reactants to the products, any desorption included, in eV", "methods_and_checks": ["Plane-wave PAW DFT on slabs in the DFT code, with no zero-point terms. A learned potential proposed the structures, r²SCAN+rVV10 converged them, and any other method is a single point on those. This sort of step missed our check against measurements. Against 6 measured barriers to the desorption of H₂ from Si, Ge and diamond, and of HCl and HBr from Ge, with zero-point terms added and the lowest of our mechanisms for each, r²SCAN+rVV10 was off by 0.33 eV on average (15% of their mean size), and too high in 4. On the same structures the error was 0.34 eV (15%) in HSE06-D3(BJ), 0.43 eV (19%) in rev-vdW-DF2, 0.49 eV (21%) in RPBE. Of 8 differences over 0.3 eV between those cases, r²SCAN+rVV10 had the right sign in 8, and was off by 0.63 eV (39%) on average. Most of the references rest on desorption peaks with an assumed prefactor, and are uncertain by about 15%. The largest misses, on diamond, are each for one mechanism. RPBE has no dispersion term, so can put a state that dispersion binds, as it does a large adsorbed molecule, far too high. The methods' agreement is therefore also counted without it."], "members": [{"member": "CH₃* + H* → CH₄(g), at two bonded surface atoms (In–CH₃ and N–H)", "note": "Only a later part of the step has a saddle."}, {"member": "Cl* + H* → HCl(g), at two bonded surface atoms (In–Cl and N–H)", "note": "No saddle was found.", "r²SCAN+rVV10": 2.7, "HSE06-D3(BJ)": 2.79, "rev-vdW-DF2": 2.41, "RPBE": 2.07, "ωB97M-V": 2.81}, {"member": "C₂H₅* + H* → C₂H₆(g), at two bonded surface atoms (In–C₂H₅ and N–H)", "r²SCAN+rVV10": 1.75, "HSE06-D3(BJ)": 1.89, "rev-vdW-DF2": 1.69, "RPBE": 1.7}, {"member": "H* + H* → H₂(g), at two bonded surface atoms (In–H and N–H)", "r²SCAN+rVV10": 2.1, "HSE06-D3(BJ)": 2.18, "rev-vdW-DF2": 2.0, "RPBE": 2.0, "ωB97M-V": 2.37}], "agreement": {"margin": 0.03, "all methods but RPBE": {"on_each_member's_sign": {"agree": 3, "disagree": 0}, "on_each_pair's_order": {"agree": 3, "disagree": 0}}, "all methods": {"on_each_member's_sign": {"agree": 3, "disagree": 0}, "on_each_pair's_order": {"agree": 3, "disagree": 0}}, "HSE06-D3(BJ) against r²SCAN+rVV10": {"on_each_member's_sign": {"agree": 3, "disagree": 0}, "on_each_pair's_order": {"agree": 3, "disagree": 0}, "mean_difference": 0.103, "mean_absolute_difference_as_percent_of_the_mean_size": 4.7, "mean_absolute_difference_in_changes_between_members_as_percent_of_their_mean_size": 6.3}, "rev-vdW-DF2 against r²SCAN+rVV10": {"on_each_member's_sign": {"agree": 3, "disagree": 0}, "on_each_pair's_order": {"agree": 3, "disagree": 0}, "mean_difference": -0.15, "mean_absolute_difference_as_percent_of_the_mean_size": 6.9, "mean_absolute_difference_in_changes_between_members_as_percent_of_their_mean_size": 24.2}, "ωB97M-V against r²SCAN+rVV10": {"on_each_member's_sign": {"agree": 2, "disagree": 0}, "on_each_pair's_order": {"agree": 1, "disagree": 0}, "mean_difference": 0.19, "mean_absolute_difference_as_percent_of_the_mean_size": 7.9, "mean_absolute_difference_in_changes_between_members_as_percent_of_their_mean_size": 26.7}, "RPBE against r²SCAN+rVV10": {"on_each_member's_sign": {"agree": 3, "disagree": 0}, "on_each_pair's_order": {"agree": 3, "disagree": 0}, "mean_difference": -0.26, "mean_absolute_difference_as_percent_of_the_mean_size": 11.9, "mean_absolute_difference_in_changes_between_members_as_percent_of_their_mean_size": 61.1}}}, {"quantity": "the reaction energy, in eV", "methods_and_checks": ["Plane-wave PAW DFT on slabs in the DFT code, with no zero-point terms. A learned potential proposed the structures, r²SCAN+rVV10 converged them, and any other method is a single point on those. This sort of step missed our check against measurements. Against 6 measured barriers to the desorption of H₂ from Si, Ge and diamond, and of HCl and HBr from Ge, with zero-point terms added and the lowest of our mechanisms for each, r²SCAN+rVV10 was off by 0.33 eV on average (15% of their mean size), and too high in 4. On the same structures the error was 0.34 eV (15%) in HSE06-D3(BJ), 0.43 eV (19%) in rev-vdW-DF2, 0.49 eV (21%) in RPBE. Of 8 differences over 0.3 eV between those cases, r²SCAN+rVV10 had the right sign in 8, and was off by 0.63 eV (39%) on average. Most of the references rest on desorption peaks with an assumed prefactor, and are uncertain by about 15%. The largest misses, on diamond, are each for one mechanism. RPBE has no dispersion term, so can put a state that dispersion binds, as it does a large adsorbed molecule, far too high. The methods' agreement is therefore also counted without it."], "members": [{"member": "CH₃* + H* → CH₄(g), at two bonded surface atoms (In–CH₃ and N–H)", "note": "Its own record lists a doubt.", "r²SCAN+rVV10": 1.05, "HSE06-D3(BJ)": 1.16, "rev-vdW-DF2": 0.9, "RPBE": 0.52, "ωB97M-V": 1.2}, {"member": "Cl* + H* → HCl(g), at two bonded surface atoms (In–Cl and N–H)", "r²SCAN+rVV10": 2.7, "HSE06-D3(BJ)": 2.79, "rev-vdW-DF2": 2.41, "RPBE": 2.07, "ωB97M-V": 2.81}, {"member": "C₂H₅* + H* → C₂H₆(g), at two bonded surface atoms (In–C₂H₅ and N–H)", "r²SCAN+rVV10": 1.05, "HSE06-D3(BJ)": 1.17, "rev-vdW-DF2": 0.91, "RPBE": 0.4}, {"member": "H* + H* → H₂(g), at two bonded surface atoms (In–H and N–H)", "r²SCAN+rVV10": 1.41, "HSE06-D3(BJ)": 1.52, "rev-vdW-DF2": 1.22, "RPBE": 1.04, "ωB97M-V": 1.58}], "agreement": {"margin": 0.03, "all methods but RPBE": {"on_each_member's_sign": {"agree": 4, "disagree": 0}, "on_each_pair's_order": {"agree": 5, "disagree": 0, "too_close_to_tell": 1}}, "all methods": {"on_each_member's_sign": {"agree": 4, "disagree": 0}, "on_each_pair's_order": {"agree": 5, "disagree": 0, "too_close_to_tell": 1}}, "HSE06-D3(BJ) against r²SCAN+rVV10": {"on_each_member's_sign": {"agree": 4, "disagree": 0}, "on_each_pair's_order": {"agree": 5, "disagree": 0, "too_close_to_tell": 1}, "mean_difference": 0.107, "mean_absolute_difference_as_percent_of_the_mean_size": 6.9, "mean_absolute_difference_in_changes_between_members_as_percent_of_their_mean_size": 1.7}, "rev-vdW-DF2 against r²SCAN+rVV10": {"on_each_member's_sign": {"agree": 4, "disagree": 0}, "on_each_pair's_order": {"agree": 5, "disagree": 0, "too_close_to_tell": 1}, "mean_difference": -0.193, "mean_absolute_difference_as_percent_of_the_mean_size": 12.4, "mean_absolute_difference_in_changes_between_members_as_percent_of_their_mean_size": 9.2}, "ωB97M-V against r²SCAN+rVV10": {"on_each_member's_sign": {"agree": 3, "disagree": 0}, "on_each_pair's_order": {"agree": 3, "disagree": 0}, "mean_difference": 0.143, "mean_absolute_difference_as_percent_of_the_mean_size": 8.3, "mean_absolute_difference_in_changes_between_members_as_percent_of_their_mean_size": 3.6}, "RPBE against r²SCAN+rVV10": {"on_each_member's_sign": {"agree": 4, "disagree": 0}, "on_each_pair's_order": {"agree": 5, "disagree": 0, "too_close_to_tell": 1}, "mean_difference": -0.545, "mean_absolute_difference_as_percent_of_the_mean_size": 35.1, "mean_absolute_difference_in_changes_between_members_as_percent_of_their_mean_size": 17.7}}}]}